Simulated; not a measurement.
{"step": "ScI3* + H* → ScI2* + HI*", "face": "ScSi(010)", "about": "Part of a network of reactions for the thermal atomic layer deposition of ScSi on itself. The slab was cut from the crystal at rev-vdW-DF2's lattice (a = 3.975, b = 9.870, c = 3.658 Å), and is 7.6 Å thick, with its lowest 50% of atoms held and Sc and Si outermost. In rev-vdW-DF2 it had the lowest surface energy of 26 endings of 9 low-index faces that aren't polar, each in its smallest cell, at chemical potentials midway between those of the film's equilibria with its two neighbouring solids. In rev-vdW-DF2's tests of this slab with Cl, CO and an adatom, a finer k-mesh than the energies' moved an energy of adsorption by up to 0.01 eV (0.6%), a wider cell (where the site was the same) by 0.007 eV (0.3%), and more held layers by 0.02 eV (1.1%), where the percentages are of those energies' mean size. Its low work function can bring the program's warning of density in the vacuum, but 7.5 Å more vacuum moved the energies of HN(CH₃)₂, CH₃ and Br by at most 0.001 eV (0.1% of their binding).", "method": "Plane-wave PAW DFT in our DFT code. rev-vdW-DF2 made the structures and vibrations, from starts that learned potentials proposed, and r²SCAN+rVV10, optB88-vdW and RPBE are single points on those structures. optB88-vdW is close kin to rev-vdW-DF2, so their agreement shows little, and RPBE has no dispersion, so it binds large fragments too weakly. A star marks what is adsorbed. Each fragment is alone in its cell on a clean face, where a film that grows is crowded and rough. Energies are electronic, with no zero-point energy unless they say so. The slab is Sc32Si32, with its lowest 32 atoms held, in a cell of 1.16 nm² by 25 Å, with a dipole correction. Its k-mesh is 2×2 shifted for structures and 3×3 for energies, which are extrapolated from a Gaussian smearing of 0.2 eV. Each energy had a search for lower electronic states. rev-vdW-DF2's also tested for a magnet, and the other methods have spin only where it found one. Wavenumbers are with the slab held still, so by the reduced mass the stretch of a bond to one of its atoms is too low, by up to about half where that atom is much the lighter. Reactants and products are each at their lowest found, and apart, from runs that aren't among those timed here. For a metal complex that any cycle doses, a whole silane, H2, O2, O3 and N2O, that is only among the forms in which it lands from the gas. Atoms count as bonded within 1.22 times the sum of their covalent radii plus 0.1 Å, and hollows of different stacking aren't told apart.", "search": "The learned potential PET-MAD began 36 scans and 80 guesses with the bonds half made, and refined the lowest. DFT tried 1 of the lowest paths, and a lower one may exist. Moves between sites and conformers are taken to be faster than the step. One calculator jumped between all these structures, which is the likely cause of any warning on its trajectory's energy.", "known_errors": ["Against 15 barriers of small molecules on Ru, Rh, Ir and NiAl, derived from measurements (three are those of functionals that match molecular beams, one of them RPBE), the mean absolute error was 0.41 eV (46% of the mean size) in rev-vdW-DF2, 0.50 (55%) in r²SCAN+rVV10, 0.35 (39%) in optB88-vdW and 0.16 (18%) in RPBE. On average rev-vdW-DF2 put the 7 from the gas 0.56 eV (77%) too low, the 5 splittings on the surface 0.29 eV (31%) too low and the 3 recombinations 0.28 eV (22%) too high. In rev-vdW-DF2, 29 differences between them of over 0.2 eV (0.87 on average) were 58% off, and 86% had the right sign. So rev-vdW-DF2 missed our pass mark (0.2 eV and 25%, with differences under 50% off and 85% right in sign). RPBE met it. Trends between faces are barely tested. No measured case had a halogen, a precursor or a large ligand, or was on Mo or a silicide.", "In all 26 whole reactions that were checked against tabulated enthalpies (of metal halides, carbonyls and RuO₄), all four methods put the way from the gaseous precursor to the film too far uphill, by a mean 1.6 to 1.9 eV a molecule (47% to 57% of the mean size). Their spread doesn't show this error, and how it's shared among the steps is unknown.", "A random 162 steps were searched again on PET-MAD alone, about three times as hard and from another seed. In rev-vdW-DF2 its top was over 0.1 eV lower (about 14% of a typical barrier) in 24, and that much higher in 11. Only 10 of the lower ones were converged saddles that lead to the products, and those were at most 0.5 eV lower.", "As a test of the program alone, VASP made r²SCAN+rVV10 single points on the same structures for 1099 steps of smaller fragments without spin. Its barriers differed from our DFT code's by a mean 0.004 eV (0.6% of their mean size), and by at most 0.03."], "outcome": "On the lowest proposed path DFT found no saddle, and its products relaxed straight back to the reactants. The path may rise further, so the barrier is a lower bound for it. The top is no stationary point: DFT relaxed it with its reacting coordinates held where PET-MAD's path was highest, and with springs on any other bond within the adsorbate that was about to part.", "top_above_the_reactants_eV": {"rev-vdW-DF2": 2.76, "r²SCAN+rVV10": 2.77, "optB88-vdW": 2.84, "RPBE": 2.78, "range": "0.08 eV, 3% of their mean size (0.08 eV without RPBE)"}, "reaction_energy_eV": {"rev-vdW-DF2": 2.87, "r²SCAN+rVV10": 2.93, "optB88-vdW": 2.94, "RPBE": 2.71, "range": "0.23 eV, 8% of their mean size (0.07 eV without RPBE)", "signs": "agree"}, "rates": {"about": "By transition-state theory, at kT/h over the highest in free energy of the top and the two sides, with no tunnelling, diffusion or count of equivalent paths. Where two fragments meet, a constant is per site, and is to be multiplied by both coverages. The adsorbate's atoms vibrate harmonically on a rigid slab, with imaginary modes and those under 50 cm⁻¹ raised to that, which understates the entropy of what is loosely bound.", "°C": [200, 300, 400], "forward": {"rev-vdW-DF2_zero_point_change_to_the_top_eV": -0.06, "rev-vdW-DF2_prefactor_over_the_top_at_300_°C_per_s": "3.0e+13", "log10_rate_constant_per_s": {"rev-vdW-DF2": [-16.6, -11.2, -7.3], "r²SCAN+rVV10": [-17.3, -11.7, -7.8], "optB88-vdW": [-17.3, -11.8, -7.8], "RPBE": [-15.6, -10.5, -6.9], "range": [1.7, 1.3, 0.9], "range_without_RPBE": [0.7, 0.6, 0.5]}}, "backward": {"rev-vdW-DF2_zero_point_change_to_the_top_eV": -0.04, "rev-vdW-DF2_prefactor_over_the_top_at_300_°C_per_s": "4.2e+12", "log10_rate_constant_per_s": {"rev-vdW-DF2": [13.0, 13.1, 13.1], "r²SCAN+rVV10": [13.0, 13.1, 13.1], "optB88-vdW": [13.0, 13.1, 13.1], "RPBE": [12.2, 12.3, 12.4], "range": [0.8, 0.8, 0.7], "range_without_RPBE": [0.0, 0.0, 0.0]}}}, "in_rev-vdW-DF2": {"apart": {"ScI3*": "Sc to 4 Sc and 1 Si; I to 1 Sc (×2); I to 2 Sc", "H*": "H to 2 Sc", "ScI2*": "Sc to 4 Sc and 1 Si; I to 1 Sc (×2)", "HI*": "I to 2 Sc"}, "along_the_path": {"before": {"eV_against_the_top_on_the_structures_mesh": -2.7, "parting_Sc1–I3_Å": 2.79, "forming_I3–H5_Å": 4.01, "bonded": "Sc to 4 Sc and 1 Si; I to 1 Sc (×2); I to 2 Sc; H to 2 Sc"}, "top": {"eV_against_the_top_on_the_structures_mesh": 0.0, "parting_Sc1–I3_Å": 4.89, "forming_I3–H5_Å": 1.75, "bonded": "Sc to 4 Sc and 1 Si; I to 1 Sc (×2); I to 2 Sc; H to 1 Sc"}}, "at_the_top": {"bonds_to_the_slab_Å": {"Sc1–Si(s)": [2.61], "Sc1–Sc(s)": [3.24, 3.4, 3.44, 3.6], "I2–Sc(s)": [2.98], "I3–Sc(s)": [3.0, 3.43], "I4–Sc(s)": [2.94], "H5–Sc(s)": [2.26]}, "own_bonds_Å": {"Sc1–I2": 2.81, "Sc1–I4": 2.83, "I3–H5": 1.75}, "bader_charge_e": -0.77, "bader_charges_e": {"Sc1": 1.11, "I2": -0.69, "I3": -0.32, "I4": -0.69, "H5": -0.17}, "work_function_eV": {"clean": 2.93, "with_it": 3.69}, "d_band_centre_of_the_bonded_atoms_when_clean_eV": 1.38, "moment_of_the_cell_μB": 1.43, "largest_move_of_a_slab_atom_Å": 0.11, "wavenumbers_cm-1": "458i 41i 25 29 32 43 52 75 80 82 157 209 219 363 1204", "structure_Å": "Sc1 0.00 0.00 2.19; I2 -0.50 -2.66 2.96; I3 1.06 4.75 2.70; I4 2.64 0.59 3.03; H5 0.30 5.18 1.19; Si(s) -0.02 0.24 -0.41; Sc(s) 0.17 -2.44 0.07; Sc(s) -0.24 2.92 0.11; Sc(s) 2.67 0.26 0.11; Sc(s) -2.69 0.27 0.06; Sc(s) 2.21 5.60 0.07"}}, "notes": ["In rev-vdW-DF2, r²SCAN+rVV10, optB88-vdW the top lies below the reactants or the products, so the barrier is only the rise to the higher of those."], "run_times": ["a search for a fragment's poses with the learned potential PET-MAD (68 atoms): 453 s on 16 vCPUs (AMD EPYC).", "a search for a step's saddles with the learned potential PET-MAD (69 atoms): 1,043 s on 16 vCPUs (AMD EPYC).", "rev-vdW-DF2 search for a saddle and its ends in our DFT code, with the learned potential PET-MAD choosing the steps (69 atoms): 2,173 s on 16 vCPUs (Intel Xeon).", "rev-vdW-DF2 relaxation of a slab in our DFT code (64 atoms): 66 s on 16 vCPUs (Intel Xeon).", "rev-vdW-DF2 single point on a slab in our DFT code, with a search for lower electronic states, 3 runs (64 to 69 atoms): 26 to 303 s each on 16 vCPUs (AMD EPYC, Intel Xeon).", "r²SCAN+rVV10 single point on a slab in our DFT code, with a search for lower electronic states, 2 runs (64 to 69 atoms): 99 to 433 s each on 16 vCPUs (AMD EPYC, Intel Xeon).", "optB88-vdW single point on a slab in our DFT code, with a search for lower electronic states, 2 runs (64 to 69 atoms): 34 to 375 s each on 16 vCPUs (AMD EPYC).", "RPBE single point on a slab in our DFT code, with a search for lower electronic states, 2 runs (64 to 69 atoms): 48 to 268 s each on 16 vCPUs (AMD EPYC, Intel Xeon).", "rev-vdW-DF2 force constants of an adsorbate by finite differences in our DFT code (69 atoms): 905 s on 16 vCPUs (AMD EPYC)."]}